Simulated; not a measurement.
{"formula": "Ag2MgO4", "space_group": "I4_1/a", "property": "phonon spectrum", "method": {"name": "harmonic phonons by finite displacements in r²SCAN", "program": "Our DFT code for the forces and phonopy 4.13 for the dynamical matrices, with our own scripts for the force constants, their interpolation and the sums", "known_error": "In our tests of r²SCAN, 11 of 136 crystals with a measured structure had an imaginary mode, and in 7 crystals whose lowest mode was at 20i to 73i cm⁻¹, VASP's lay within 9 cm⁻¹ of it. Those tests had phonopy's usual interpolation, and not this one, which hasn't been tested against measurement. It's least sure for the softest sound waves, which it can make too stiff or too soft, above all in layers, chains or molecules."}, "notes": ["The force constants are from frozen waves at 4 distinct wavevectors, on a superlattice that is at least 11 Å across.", "The LO–TO splitting is from Born charges and ε∞ found by perturbation theory in our DFT code with r²SCAN.", "The optical frequencies at Γ are without the shift of the longitudinal modes.", "The zone's boundary is listed only where a wave doubles the cell.", "A negative frequency is an imaginary one.", "Wavevectors q are in the reciprocal axes of the conventional cell.", "The remaining notes are on the crystal's structure and ground state.", "In our tests on oxides and fluorides of Cu or Ag that is beyond divalent, the gap in r²SCAN was typically 45 to 65% narrower than HSE06's, which may itself be too wide."], "caution": "Some of these results are doubtful; see the notes after them.", "values": {"has_imaginary_modes": true, "most_imaginary_frequency_cm-1": -63, "most_imaginary_at": "q = (0, 0, 1)", "highest_frequency_cm-1": 650, "optical_frequencies_at_gamma_cm-1": [-61, 27, 133, 142, 142, 160, 190, 190, 191, 192, 222, 222, 226, 259, 259, 276, 319, 319, 319, 367, 367, 371, 403, 465, 465, 473, 477, 509, 526, 526, 528, 542, 542, 547, 588, 596, 596, 607, 613], "highest_longitudinal_frequency_at_gamma_cm-1": 650, "frequencies_at_zone_boundary_cm-1": {"q = (0, 0, 1)": [-63, -63, -21, -21, 93, 93, 142, 142, 160, 160, 182, 182, 210, 210, 231, 231, 276, 276, 330, 330, 336, 336, 338, 338, 365, 365, 466, 466, 472, 472, 504, 504, 525, 525, 567, 567, 582, 582, 606, 606, 627, 627], "q = (1/2, 0, 1/2)": [-60, -23, 94, 96, 102, 120, 125, 135, 149, 168, 182, 183, 191, 201, 240, 245, 259, 265, 290, 315, 322, 343, 345, 365, 367, 383, 432, 465, 471, 485, 501, 513, 534, 537, 567, 569, 573, 591, 597, 604, 607, 622], "q = (1/2, 1/2, 0)": [-51, -51, 97, 97, 125, 125, 146, 146, 157, 157, 168, 168, 210, 210, 240, 240, 248, 248, 297, 297, 331, 331, 352, 352, 376, 376, 430, 430, 471, 471, 516, 516, 546, 546, 570, 570, 587, 587, 603, 603, 606, 606]}, "dispersion_cm-1": {"(ζ, 0, 0)": {"ζ = 0": [-61, 0, 0, 0, 27, 133, 142, 142, 160, 190, 191, 192, 192, 222, 222, 226, 259, 271, 276, 319, 319, 319, 367, 371, 386, 403, 465, 465, 473, 477, 509, 526, 528, 542, 542, 542, 547, 588, 596, 607, 613, 639], "ζ = 1/2*": [-63, -20, 71, 90, 104, 118, 136, 140, 152, 158, 182, 184, 199, 221, 235, 247, 248, 259, 294, 308, 329, 337, 348, 362, 369, 386, 448, 448, 469, 474, 511, 516, 541, 546, 563, 564, 573, 591, 592, 600, 608, 626], "ζ = 2/3*": [-66, -37, 67, 76, 110, 113, 131, 136, 139, 170, 176, 184, 200, 221, 229, 250, 255, 263, 302, 323, 334, 339, 346, 354, 361, 377, 449, 450, 469, 473, 505, 517, 533, 550, 559, 569, 576, 589, 601, 606, 611, 622], "ζ = 1": [-63, -63, -21, -21, 93, 93, 142, 142, 160, 160, 182, 182, 210, 210, 231, 231, 276, 276, 330, 330, 336, 336, 338, 338, 365, 365, 466, 466, 472, 472, 504, 504, 525, 525, 567, 567, 582, 582, 606, 606, 627, 627]}, "(ζ, ζ, 0)": {"ζ = 0": [-61, 0, 0, 0, 27, 133, 142, 142, 160, 190, 191, 192, 192, 222, 222, 226, 259, 271, 276, 319, 319, 319, 367, 371, 386, 403, 465, 465, 473, 477, 509, 526, 528, 542, 542, 542, 547, 588, 596, 607, 613, 639], "ζ = 1/4*": [-45, -40, 52, 73, 109, 131, 133, 145, 146, 176, 180, 183, 204, 213, 229, 244, 254, 260, 285, 294, 333, 339, 358, 362, 370, 394, 444, 452, 468, 479, 508, 526, 537, 542, 559, 560, 566, 586, 595, 603, 609, 629], "ζ = 1/2": [-51, -51, 97, 97, 125, 125, 146, 146, 157, 157, 168, 168, 210, 210, 240, 240, 248, 248, 297, 297, 331, 331, 352, 352, 376, 376, 430, 430, 471, 471, 516, 516, 546, 546, 570, 570, 587, 587, 603, 603, 606, 606]}, "(0, 0, ζ)": {"ζ = 0": [0, 0, 0, 27, 82, 133, 142, 142, 161, 190, 190, 191, 192, 222, 222, 226, 259, 259, 276, 319, 319, 319, 367, 367, 374, 403, 465, 465, 473, 477, 509, 526, 526, 528, 542, 542, 551, 588, 596, 596, 613, 650], "ζ = 1/2*": [-43, 15, 32, 32, 109, 112, 112, 138, 151, 174, 174, 193, 195, 227, 227, 252, 271, 272, 272, 323, 327, 327, 356, 365, 365, 385, 466, 466, 467, 482, 512, 512, 516, 526, 559, 559, 560, 600, 600, 603, 605, 643], "ζ = 11/12*": [-63, -61, -18, -18, 93, 93, 141, 142, 161, 161, 173, 188, 206, 215, 231, 231, 276, 276, 328, 328, 333, 336, 336, 348, 365, 365, 466, 466, 470, 475, 504, 504, 524, 525, 567, 567, 578, 586, 606, 606, 624, 630], "ζ = 1": [-63, -63, -21, -21, 93, 93, 142, 142, 160, 160, 182, 182, 210, 210, 231, 231, 276, 276, 330, 330, 336, 336, 338, 338, 365, 365, 466, 466, 472, 472, 504, 504, 525, 525, 567, 567, 582, 582, 606, 606, 627, 627]}}, "density_of_states": {"bin_width_cm-1": 40, "percent_of_modes": [0, 2, 5, 9, 8, 6, 7, 4, 9, 6, 1, 7, 4, 8, 10, 7, 0], "percent_imaginary": 4.7}, "mean_frequency_cm-1": null, "zero_point_energy_meV_per_atom": null, "vibrational_entropy_J_per_K_mol_atoms": null, "isochoric_heat_capacity_J_per_K_mol_atoms": null}, "structure": {"origin_choice": 2, "cell": {"a": 5.626, "c": 10.077}, "sites": [["Ag", "8c", 0, 0, 0], ["Mg", "4b", 0, 0.25, 0.625], ["O", "16f", 0.1757, 0.0654, 0.8303]], "relaxed_in": "r²SCAN", "starting_structure": "a calculated one from the Alexandria database"}, "ground_state": {"method": "r²SCAN", "program": "our DFT code", "energy_above_hull_meV_per_atom": 88, "magnetic_order": "none"}, "notes_on_the_results": {"notes": ["For the interpolation, each force constant, apart from the dipoles' part, which is summed by Ewald's method, is shared among its pair's periodic images, with weights that fall as the seventh power of their distance, and the shares are then adjusted to meet Born and Huang's conditions of rotational invariance and zero stress. That leaves the modes at the superlattice's own wavevectors as they were calculated.", "There are imaginary modes at 4 of the 4 wavevectors that were calculated. The lowest calculated mode is 63i cm⁻¹ at the zone-boundary point q = (0, 0, 1). It has 78% of its kinetic energy on Mg, 11% on O and 11% on Ag, and moves the atoms mostly along c. Mg moves furthest. So the crystal would distort at 0 K, unless zero-point motion prevents it. Heat can make such a structure stable, which harmonic phonons can't show.", "The sums over the modes don't count as values, since they need every mode to be real. With every imaginary mode, which is 4.7% of all, taken as a real one of the same size, the sums over the zone give a mean frequency of 339 cm⁻¹, a zero-point energy of 63.0 meV per atom, and at 298 K an entropy of 21.1 and a heat capacity of 19.5 J/(K·mol of atoms). The lowest gap in the spectrum runs from 403 to 429 cm⁻¹.", "The dispersion's lines are in the reciprocal axes of the conventional cell, and run from Γ up to the wave that doubles the primitive cell. A point with * is interpolated, which is least sure for the lowest branches, and can make a real mode imaginary, or an imaginary one real. At ζ = 0 the longitudinal modes have their shift for that direction. A mode with * that lies below the lowest calculated one may be the interpolation's own error."]}, "run_times": {"this_property": ["Our DFT code, r²SCAN single point, 15 runs (14 atoms, 128 k-points): 16 to 69 s each on 4 vCPUs, summing to 13 min.", "Our DFT code, r²SCAN single point, 41 runs (28 atoms, 64 k-points): 16 to 39 s each on 16 vCPUs (AMD EPYC), summing to 20 min.", "Our DFT code, r²SCAN DFPT permittivity and Born charges with their ground state (14 atoms, 128 k-points, further k-points of its own for the field's response): 12 s on 16 vCPUs (AMD EPYC).", "phonopy, phonon spectrum and thermal properties from given force constants (14 atoms): 7 s on 4 vCPUs (AMD EPYC).", "phonopy, phonon spectrum and thermal properties from given force constants (14 atoms): 75 s on 1 vCPU (Intel Xeon).", "phonopy, phonon density of states from given force constants (14 atoms): 32 s on 1 vCPU (Intel Xeon).", "phonopy, phonon dispersion from given force constants (14 atoms): 1 s on 1 vCPU (Intel Xeon).", "Together these used 6.3 vCPU-hours."]}}